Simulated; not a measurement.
{"property": "binding of a point defect to a dislocation", "host": "ZnO", "host_structure": "wurtzite", "dislocation": "perfect basal screw dislocation", "burgers_vector": "1/3⟨11-20⟩, 3.24 Å long", "line": "⟨11-20⟩", "form": "shuffle set, in the middle of a six-membered ring (rings as seen along the line)", "defect": "Cd in place of Zn", "series": ["Substitutes for Zn, and its vacancy, at the perfect basal screw dislocation (shuffle set) in ZnO, by defect", "Cd in place of Zn at the dislocations of ZnO, by dislocation"], "definition": "The defect's energy in the perfect crystal less that at its best place found at the core, each over the same cell without it, so that a positive value means attraction. The defect is defined by the atoms added and removed, and may take any shape. The main value has the Fermi level at the middle of each method's own gap, and on each side the charge that HSE06 makes stable there, among those found. The cores' own bands keep their filling.", "cell": "A periodic cell of 576 atoms, 12.9 Å long along the line, has two straight dislocations of opposite sign. Each lies 16 Å from the nearest other, and the cell was strained to cancel its mean stress, except along the line. They were begun undissociated, and the cell is too small for widely split partials. One dislocation takes the defect.", "method": "Plane-wave PAW DFT in our DFT code, at 0 K, with no vibrations or spin–orbit coupling. Every run has a cutoff of 330 eV (the middle of its fade, and below the program's default for many elements) and Gaussian smearing of 0.01 eV. r²SCAN relaxed the structures, at its own lattice. The values in HSE06 and a dielectric-dependent r²SCAN hybrid (23.0% exact exchange, which is 1/ε∞ in r²SCAN) are single points on those. Each supercell's energy follows our DFT code's search for lower electronic states, magnetic ones included. The reference is a perfect supercell of 576 atoms with the same length along the line. Forces are under 0.02 eV/Å, at the k-point (¼, ¼, ¼). Charged cells have Kumagai and Oba's correction, with r²SCAN's static permittivity (a mean of 9.1), and the two cells are aligned by the potential at the atoms farthest from the cores. A charge counts only where our own test finds its carriers bound to the defect, and not spread through the cell or along a core. A carrier that only a hybrid's own relaxation would trap is missed.", "search": "At the core the learned potential PET-MAD made 57 relaxations, from unlike sites and from random leaps. At each charge of the main search another learned potential relaxed 35 starts. DFT relaxed 10 structures: the lowest of those and some sites picked for their strain or bonding, and at other charges its own lowest and some with a bond opened. The perfect crystal was searched likewise, with 4 in DFT.", "known_errors": "This kind of calculation missed its small check against measurements. In Si, r²SCAN binds neutral O 44% and neutral B 90% more strongly than measured, and neutral Au 53% more weakly, though measurements average over sites. A weaker check of sites, mostly against images of nitride alloys, passed with 9 of 10: in eight cases in GaN, AlN and diamond (four from one experiment) r²SCAN puts the solute on the observed side of the core, as its size alone would, and in GaN it picks the dislocation that gathers more Al, but not the one that gathers more Mg. Binding energies in other hosts, and the charge levels, are unchecked. In 15 repeats, a cell with 1.8 times the atoms changed r²SCAN's binding by 0.025 eV (3%) on average, and by up to 0.08 eV (20%) for a charged dopant in GaAs. In 5, a longer line changed it by 0.016 eV (1%) on average. In 29 random cases, two searches from different seeds, one twice as wide and neither with exchanges of atoms, gave main values within 0.05 eV in 25. For a vacancy and an interstitial in SiC they differed by 0.6 and 0.7 eV (19 and 66%). In 6 cases the energy at some charge differed by over 0.1 eV, so the other charges and the levels are less sure. On 67 bindings in 14 semiconductors, r²SCAN in VASP differed by 0.024 eV (2%) on average, and at most by 0.18 eV (43%), for Cu in InP. That leaves out five in which VASP ended in another spin state, and those in which it gave no value. In 58 tests of r²SCAN, PBEsol and RPBE on small cells, these settings gave forces within 0.5% of those at 600 eV with the default cores.", "charge": {"at_the_core": 0, "in_the_perfect_crystal": 0}, "binding_energy_eV": {"r²SCAN": 0.53, "HSE06": 0.53, "dielectric-dependent r²SCAN hybrid": 0.56}, "agreement": "All find attraction. They span 0.03 eV, or 6% of their mean size.", "by_charge": {"+2": {"r²SCAN at the core": "leaves holes in a band", "r²SCAN in the perfect crystal": "leaves holes in a band"}, "0": {"r²SCAN at the core": "4 O at 2.19–2.24 Å, 0.0 μB", "r²SCAN in the perfect crystal": "4 O at 2.16–2.18 Å, 0.0 μB", "binding_eV": {"r²SCAN": 0.53, "HSE06": 0.53}}, "−2": {"r²SCAN at the core": "leaves electrons in a band", "r²SCAN in the perfect crystal": "leaves electrons in a band"}}, "charge_levels": {"about": "Transitions between the charges that count, in eV above the perfect crystal's valence edge, so with no shallow, hydrogen-like ones. HSE06 has only the charges that r²SCAN makes stable in or near its gap, at the core or in the crystal. The core's are given only within the window in which the clean core stays neutral, as judged by the clean array's bands and by opening a bond to trap two carriers, with like trials of one.", "r²SCAN": {"crystal's_gap": 1.26, "in_the_perfect_crystal": "none found", "window": [0.01, 1.19], "at_the_core": "none found", "binding_eV_with_the_Fermi_level_at_the_window's_ends": [0.53, 0.53]}, "HSE06": {"crystal's_gap": 2.54, "in_the_perfect_crystal": "none found", "window": [0.03, 2.46], "at_the_core": "none found", "binding_eV_with_the_Fermi_level_at_the_window's_ends": [0.53, 0.53]}}, "by_place": {"about": "r²SCAN's binding at each unlike place that it relaxed, with the charge 0 there and in the perfect crystal.", "columns": ["x from the core's middle (Å)", "y", "the clean site's volume (% over the crystal's)", "nearest atoms", "binding (eV)"], "rows": [[0.8, -0.9, -0.4, "4 O at 2.19–2.24 Å", 0.53], [-0.9, 1.6, -1.4, "4 O at 2.18–2.24 Å", 0.38], [-1.9, -0.8, -2.4, "4 O at 2.17–2.26 Å", 0.34], [-0.9, -3.5, 0.2, "4 O at 2.16–2.19 Å", 0.12], [7.4, -8.7, -0.2, "4 O at 2.16–2.18 Å", -0.01, "between the dislocations"]]}, "structures_in_r²SCAN": {"about": "Of the main states. Atoms are given in Å from the guest, with z along the line, and at the core y normal to (0001). The crystal's nearest neighbours are 1.97 Å apart. A Löwdin charge depends on its basis, and suits only a comparison of the two places.", "clean_core": {"period_ang": 3.24, "in_6.47_ang_of_line": {"rings_of_3_4_5_or_7_atoms": {}, "atoms_without_their_four_usual_neighbours": {}}, "shortest_and_longest_bonds_ang": {"Zn–O": [1.96, 2.06]}, "least_and_greatest_bond_angle_deg": [88, 132]}, "at_the_core": {"ang_from_the_core's_middle": 1.2, "clean_site's_Voronoi_volume_percent_over_the_crystal's": -0.4, "clean_site's_neighbours": {"O": 4}, "electron's_potential_energy_at_the_clean_site_over_the_far_atoms'_eV": -0.37, "nearest_atoms": "4 O at 2.19–2.24 Å", "ang_off_its_site": 0.03, "host_atoms_that_moved_over_0.3_bonds": 0, "Lowdin_charge_e": 1.42, "moment_added_to_the_cell_muB": 0.0, "atoms": ["Cd 0.00 0.00 0.00", "O 1.11 -0.67 1.76", "O 1.08 -0.71 -1.79", "O -1.89 -0.68 -0.95", "O -0.01 2.08 0.84", "Zn -2.79 0.01 0.67", "Zn 0.97 2.61 -0.83", "O -1.71 -0.60 2.32", "O -0.03 1.89 -2.43", "Zn 1.03 -2.62 1.45", "O 0.05 -3.20 -0.20", "Zn 2.88 -0.02 -1.44", "Zn -1.81 -2.63 -0.66", "Zn 0.04 0.01 3.28", "Zn 0.02 -0.02 -3.30", "O -2.79 1.92 -0.03", "Zn 1.02 -2.66 -1.85", "Zn 2.93 -0.01 1.85", "Zn -1.81 2.56 1.57", "Zn -1.82 2.53 -1.69"]}, "in_the_perfect_crystal": {"nearest_atoms": "4 O at 2.16–2.18 Å", "ang_off_its_site": 0.01, "host_atoms_that_moved_over_0.3_bonds": 0, "Lowdin_charge_e": 1.44, "moment_added_to_the_cell_muB": 0.0, "relaxation_volume_from_the_cell's_pressure_ang3": 7.5, "atoms": ["Cd 0.00 0.00 0.00", "O -1.03 -0.68 1.77", "O -1.03 -0.68 -1.77", "O 2.05 -0.68 0.00", "O 0.00 2.18 0.00", "O 0.00 -3.19 0.00", "Zn 1.90 -2.64 0.00", "Zn -0.96 -2.64 1.65", "Zn -0.96 -2.64 -1.65", "Zn 1.90 2.66 0.00", "Zn -0.96 2.66 1.64", "Zn -0.96 2.66 -1.64", "Zn 0.00 0.01 -3.28", "Zn 0.00 0.01 3.28", "Zn 2.85 0.01 -1.64", "Zn 2.85 0.01 1.64", "Zn -2.86 0.01 -1.65", "Zn -2.86 0.01 1.65"]}}, "run_times": ["r²SCAN relaxation of the host alone in the dipole's cell, with a search for lower electronic states, in our DFT code (576 atoms): 30 s on one H100.", "a search of a defect's sites and shapes, with the learned potential PET-MAD, 2 runs (576 atoms): 299 to 328 s each on 16 vCPUs (AMD EPYC).", "r²SCAN relaxation of the defect in the dipole's cell, with a search for lower electronic states, in our DFT code, 10 runs (576 atoms): 28 to 51 s each on one H100.", "relaxations with a learned potential, and not DFT, 6 runs (576 atoms): 3 to 9 s each on one shared H100.", "HSE06 single point of the defect in the dipole's cell, with a search for lower electronic states, in our DFT code (576 atoms): 68 s on one H100.", "HSE06 single point of the host alone in the dipole's cell, with a search for lower electronic states, in our DFT code (576 atoms): 65 s on one H100.", "r²SCAN relaxation of carriers that the clean core traps, in the dipole's cell, with a search for lower electronic states, in our DFT code, 4 runs (576 atoms): 35 to 72 s each on one H100.", "dielectric-dependent r²SCAN hybrid single point of the defect in the dipole's cell, with a search for lower electronic states, in our DFT code (576 atoms): 85 s on one H100.", "dielectric-dependent r²SCAN hybrid single point of the host alone in the dipole's cell, with a search for lower electronic states, in our DFT code (576 atoms): 84 s on one H100.", "r²SCAN relaxation of the host alone in the perfect supercell, with a search for lower electronic states, in our DFT code (576 atoms): 26 s on one H100.", "r²SCAN relaxation of the defect in the perfect supercell, with a search for lower electronic states, in our DFT code, 4 runs (576 atoms): 28 to 34 s each on one H100.", "HSE06 single point of the defect in the perfect supercell, with a search for lower electronic states, in our DFT code (576 atoms): 66 s on one H100.", "HSE06 single point of the host alone in the perfect supercell, with a search for lower electronic states, in our DFT code (576 atoms): 68 s on one H100.", "dielectric-dependent r²SCAN hybrid single point of the defect in the perfect supercell, with a search for lower electronic states, in our DFT code (576 atoms): 79 s on one H100.", "dielectric-dependent r²SCAN hybrid single point of the host alone in the perfect supercell, with a search for lower electronic states, in our DFT code (576 atoms): 78 s on one H100."]}